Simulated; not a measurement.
{"formula": "La4RuSe2S", "space_group": "P2/m", "property": "relaxed structure and formation energy", "method": {"name": "r²SCAN+rVV10", "program": "dft"}, "notes": ["A learned potential took the relaxation's first steps, and DFT finished it. No distortion of lower symmetry was looked for, except any that an order of spins or orbitals brings, so the crystal may be unstable against one.", "The hull is built from a list of measured and predicted phases of these elements, in the same method. Most of those were relaxed by a learned potential and then loosely by DFT, which in a few left the potential's cell as it was.", "In our tests the cohesive energies of 22 transition metals missed by 0.4 eV per atom on average, and a compound carries its elements' errors in proportion.", "The states at the Fermi level are averaged over about 0.1 eV.", "A label such as La1 counts that element's sites, in the structure's order.", "Our list of phases has no other structure of this formula, so none was compared."], "values": {"formation_energy_eV_per_atom": -1.772, "energy_above_hull_meV_per_atom": 37, "cohesive_energy_eV_per_atom": 5.78, "band_gap_eV": 0.0, "states_at_fermi_level_per_eV_per_atom": 0.71, "unenhanced_sommerfeld_coefficient_mJ_per_K2_per_mol_of_atoms": 1.67, "density_g_per_cm3": 6.41, "volume_Å3_per_atom": 27.41, "magnetic_order": "none", "dimensions_of_bonding": 3, "is_polar": false, "nearest_neighbours_Å": {"La–Ru": 2.77, "La–S": 2.94, "La–Se": 3.04}, "neighbours": {"La1": "1 Ru at 2.77 Å, 2 S at 2.99 Å, 3 Se (2 at 3.08 and 1 at 3.21 Å) and 6 La (2 at 4.00, 2 at 4.07 and 2 at 4.19 Å)", "La2": "2 Ru at 2.94 Å, 1 S at 2.94 Å, 3 Se (1 at 3.04 and 2 at 3.13 Å) and 7 La at 4.00 to 4.19 Å", "Ru": "6 La (2 at 2.77 and 4 at 2.94 Å) [octahedron]", "Se1": "6 La (2 at 3.04 and 4 at 3.08 Å)", "Se2": "6 La (4 at 3.13 and 2 at 3.21 Å)", "S": "6 La (2 at 2.94 and 4 at 2.99 Å)"}, "lowest_mixture_of_other_formulas": [{"formula": "LaSe", "space_group": "Fm-3m", "share_of_atoms": 0.5, "formation_energy_eV_per_atom": -2.274, "structure_is_from": "the Materials Project"}, {"formula": "LaS", "space_group": "Fm-3m", "share_of_atoms": 0.25, "formation_energy_eV_per_atom": -2.466, "structure_is_from": "the Materials Project"}, {"formula": "La2Ru", "space_group": "Pnma", "share_of_atoms": 0.188, "formation_energy_eV_per_atom": -0.296, "structure_is_from": "OQMD"}, {"formula": "Ru", "share_of_atoms": 0.062}], "energy_above_that_mixture_meV_per_atom": 37}, "structure": {"cell": {"a": 7.348, "b": 4.191, "c": 7.469, "beta": 107.54}, "sites": [["La", "2m", 0.2383, 0, 0.775], ["La", "2n", 0.2389, 0.5, 0.2315], ["Ru", "1a", 0, 0, 0], ["Se", "1f", 0, 0.5, 0.5], ["Se", "1g", 0.5, 0, 0.5], ["S", "1e", 0.5, 0.5, 0]], "relaxed_in": "r²SCAN+rVV10", "before_relaxation": {"source": "a calculated one from the Alexandria database", "space_group": "P2/m", "cell": {"a": 7.39, "b": 4.206, "c": 7.501, "beta": 107.74}, "sites": [["La", "2m", 0.2416, 0, 0.7731], ["La", "2n", 0.2375, 0.5, 0.2296], ["Ru", "1a", 0, 0, 0], ["Se", "1f", 0, 0.5, 0.5], ["Se", "1g", 0.5, 0, 0.5], ["S", "1e", 0.5, 0.5, 0]]}}, "notes_on_the_results": {"notes": ["Through its 3 Se and 2 S, La1 shares edges with 8 La, and corners with 9 La (La–S/Se–La 83 to 180°). Through its 3 Se and 1 S, La2 shares edges with 5 La, and corners with 10 La (La–S/Se–La 83 to 180°). That count leaves out Ru.", "The formation energy is relative to double hcp La, hcp Ru, trigonal Se and orthorhombic S₈.", "No lower state came from starting with parallel or opposed spins."], "on_the_method": {"known_error": "On compounds with a large volume per atom in our tests, it missed measured formation enthalpies by 0.06 eV per atom and volumes by 1.7% on average. Its competing phases and elements may have used any of our builds. Put on one zero, their energies agreed within 0.13 meV per atom in nine of ten, but about one magnetic run in fifty ended in another state."}}, "run_times": {"relaxation_and_ground_state": ["The learned potential PET-MAD, first guess at the structure, which DFT may not use (8 atoms): 11 s on 4 vCPUs (AMD EPYC).", "r²SCAN+rVV10 single point, 3 runs (8 atoms): from 12 s (144 k-points, light settings) to 21 s (48 k-points, spin-polarised) on 4 vCPUs (AMD EPYC), summing to 48 s.", "r²SCAN+rVV10 single point, 9 runs: from 7 s (8 atoms, 144 k-points, spin-polarised, light settings) to 39 s (16 atoms, 84 k-points, spin-polarised, light settings) on 16 vCPUs (AMD EPYC), summing to 2.1 min.", "r²SCAN+rVV10 relaxation (8 atoms, 168 k-points, 5 steps): 13 s on 16 vCPUs (AMD EPYC).", "r²SCAN+rVV10 single point with band energies (8 atoms, 240 k-points, bands at 311 k-points): 12 s on 16 vCPUs (AMD EPYC).", "Together these used 44 vCPU-minutes."]}}